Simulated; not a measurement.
{"material": "amorphous Zr₀.₈Sc₀.₂O₁.₉ on GaN", "family": "amorphous insulators on GaN and silicon carbide", "design": {"channel": "GaN", "host": "Zr", "guest": "Sc", "share": 0.2, "nitrogen": 0}, "what": "one cell of amorphous Zr₀.₈Sc₀.₂O₁.₉", "formula": "Sc6Zr24O57", "method": "Quenched from the melt with the learned potential PET-MAD, which also gave the vibrations, and relaxed with its cell in r²SCAN (our DFT code). The gap with vibrations is from one snapshot, so its difference from the gap at rest is noisy. A gap is at Γ. It passes over one filled level for every 20 anions, and up to as many empty ones that are spread over fewer than ten atoms. The optical permittivity is from r²SCAN in VASP.", "check_against_measurements": {"summary": "Barriers for holes were compared with 18 photoemission values from three groups, mostly of simple oxides on GaN. A change of insulator within one group's values was 0.63 eV off, against 1.03 eV for predicting no change, but among the metal oxides alone it was hardly better than predicting no change. Barriers for electrons failed the same check (1.6 eV off, no better than no change), and oxynitrides, the interface's own dipole and the other properties are unchecked.", "properties": {"barrier for holes": {"bar": "missed, with an error in a change of 0.63 eV, where 0.5 was allowed and predicting no change gives 1.03", "least_change_taken_as_resolved": "0.65 eV"}}, "failed": {"barrier for electrons": "an error in a change of 1.63 eV, against a bar of 0.50 and 1.60 for predicting no change"}}, "known_limit": "Against 12 measured cases on GaN and SiC, ten of this method's conduction edges were within about 0.8 eV, as often high as low. MgO's was about 3 eV too low, and that of an oxide of Al and Ti 1.5 eV too high. So a change in the barrier for electrons between insulators was no better than predicting none.", "caveats": ["By our own rule, a cell is partly crystallised if its cations' strongest Bragg peak is over half a perfect crystal's. Glassy ones have 0.15 to 0.4 of it, and some lie between.", "The hybrid's gaps of these glasses can miss those of real films by about 2 eV either way. Silica's is 9.9 eV against a measured 8.9 (Afanas'ev and Stesmans, 2000), and MgO's barriers on GaN are 2.3 eV for holes and 0.1 for electrons, against a measured 1.2 and 2.8 (Supardan and colleagues, 2019)."], "quench_ps": 14.4, "partly_crystallised": true, "density_g_cm3": 4.896, "optical_permittivity_zz": 4.31, "gap_ev": {"r2scan": 4.527, "hse06": 5.648, "dielectric_dependent_pbe0": 6.242, "dielectric_dependent_pbe0_with_vibrations": 5.928}, "cations": {"Sc": {"anions_around": 5.667, "median_bond_angstrom": 2.105}, "Zr": {"anions_around": 6.5, "median_bond_angstrom": 2.134}}, "largest_force_left_ev_angstrom": 0.026, "structure_from_learned_potential": {"lattice_angstrom": [[10.465, 0.0, 0.0], [0.0, 10.465, 0.0], [0.0, 0.0, 10.465]], "sites_fractional": [["O", 0.3517, 0.9568, 0.8378], ["Sc", 0.3808, 0.3299, 0.9866], ["O", 0.2249, 0.8915, 0.0726], ["O", 0.6807, 0.7842, 0.6451], ["Zr", 0.3737, 0.2261, 0.2678], ["O", 0.7212, 0.2713, 0.873], ["O", 0.9825, 0.6432, 0.8775], ["O", 0.5384, 0.6257, 0.1223], ["Zr", 0.1351, 0.9568, 0.2383], ["O", 0.2062, 0.3099, 0.3233], ["Zr", 0.6135, 0.7801, 0.0359], ["Zr", 0.8415, 0.9736, 0.2106], ["O", 0.9825, 0.3572, 0.1475], ["O", 0.5069, 0.5371, 0.627], ["Zr", 0.8826, 0.2058, 0.7741], ["Zr", 0.8268, 0.6767, 0.741], ["O", 0.2731, 0.5692, 0.3577], ["Sc", 0.6641, 0.1582, 0.0111], ["O", 0.7493, 0.407, 0.3634], ["O", 0.4176, 0.0745, 0.3848], ["O", 0.7399, 0.8105, 0.1884], ["O", 0.9807, 0.33, 0.9027], ["Sc", 0.0119, 0.9444, 0.5358], ["O", 0.0241, 0.0939, 0.8898], ["O", 0.1816, 0.8832, 0.6129], ["Zr", 0.8544, 0.2687, 0.2736], ["Zr", 0.9054, 0.4901, 0.9874], ["O", 0.7578, 0.5299, 0.8649], ["O", 0.2803, 0.1396, 0.6284], ["O", 0.5215, 0.5587, 0.361], ["O", 0.9921, 0.8392, 0.1245], ["Zr", 0.346, 0.488, 0.5105], ["Zr", 0.0907, 0.219, 0.0396], ["O", 0.4318, 0.3162, 0.4423], ["Zr", 0.1536, 0.485, 0.2248], ["O", 0.4971, 0.9782, 0.6177], ["O", 0.7869, 0.5611, 0.1356], ["Zr", 0.1241, 0.7124, 0.7111], ["O", 0.7112, 0.3034, 0.1377], ["O", 0.8377, 0.3404, 0.6526], ["O", 0.2128, 0.3734, 0.0648], ["O", 0.0265, 0.5956, 0.1098], ["O", 0.2353, 0.6459, 0.8648], ["Zr", 0.8874, 0.4798, 0.4993], ["O", 0.2573, 0.1751, 0.9177], ["O", 0.1027, 0.8637, 0.8546], ["O", 0.9666, 0.3038, 0.4353], ["O", 0.5763, 0.9795, 0.9536], ["Zr", 0.6232, 0.4681, 0.2147], ["O", 0.7636, 0.1054, 0.3166], ["Zr", 0.6168, 0.6653, 0.5004], ["Zr", 0.6041, 0.918, 0.7645], ["O", 0.7633, 0.8013, 0.8931], ["O", 0.4753, 0.4399, 0.8621], ["O", 0.9977, 0.1091, 0.1902], ["O", 0.5763, 0.2511, 0.6708], ["O", 0.9838, 0.5966, 0.6273], ["O", 0.2489, 0.1087, 0.1626], ["Sc", 0.908, 0.9294, 0.8834], ["Zr", 0.137, 0.7302, 0.0094], ["O", 0.4726, 0.1719, 0.0727], ["O", 0.9401, 0.8336, 0.6834], ["Zr", 0.8978, 0.6858, 0.2462], ["Zr", 0.3809, 0.0014, 0.0219], ["Sc", 0.3381, 0.913, 0.4791], ["Zr", 0.1332, 0.2297, 0.5009], ["O", 0.2576, 0.8338, 0.3242], ["Zr", 0.1913, 0.0382, 0.7799], ["O", 0.8106, 0.0377, 0.0335], ["O", 0.959, 0.8801, 0.3555], ["O", 0.2867, 0.6417, 0.6288], ["Zr", 0.4586, 0.1619, 0.5623], ["O", 0.7372, 0.5463, 0.6175], ["Zr", 0.6472, 0.41, 0.7422], ["O", 0.0047, 0.5516, 0.3481], ["O", 0.465, 0.8587, 0.1381], ["O", 0.7851, 0.6543, 0.4054], ["O", 0.261, 0.6329, 0.1317], ["Sc", 0.408, 0.6126, 0.7899], ["Zr", 0.3996, 0.7003, 0.2575], ["O", 0.5222, 0.7491, 0.8554], ["O", 0.022, 0.117, 0.637], ["O", 0.4751, 0.7838, 0.4332], ["O", 0.1471, 0.048, 0.418], ["O", 0.2045, 0.3859, 0.5822], ["O", 0.4507, 0.3827, 0.1734], ["O", 0.7778, 0.0334, 0.7692]]}, "structure_after_r2scan": {"lattice_angstrom": [[10.431, -0.02, 0.169], [-0.02, 10.523, 0.137], [0.169, 0.137, 10.421]], "sites_fractional": [["O", 0.3545, 0.9582, 0.8376], ["Sc", 0.3826, 0.3284, 0.9849], ["O", 0.2216, 0.8962, 0.0716], ["O", 0.6812, 0.783, 0.6439], ["Zr", 0.3735, 0.2241, 0.2659], ["O", 0.716, 0.2643, 0.8722], ["O", 0.9827, 0.6409, 0.8727], ["O", 0.5385, 0.628, 0.1267], ["Zr", 0.1335, 0.9574, 0.2415], ["O", 0.2049, 0.3096, 0.3198], ["Zr", 0.6131, 0.7839, 0.0374], ["Zr", 0.8394, 0.9718, 0.2173], ["O", 0.9826, 0.3569, 0.1468], ["O", 0.5055, 0.5379, 0.6279], ["Zr", 0.8833, 0.205, 0.7739], ["Zr", 0.8256, 0.6745, 0.7401], ["O", 0.2722, 0.5639, 0.3582], ["Sc", 0.6656, 0.1562, 0.0201], ["O", 0.7481, 0.4061, 0.3649], ["O", 0.4252, 0.0751, 0.3813], ["O", 0.7378, 0.8099, 0.1909], ["O", 0.9781, 0.3279, 0.902], ["Sc", 0.0135, 0.9476, 0.539], ["O", 0.0256, 0.0939, 0.8895], ["O", 0.1845, 0.8844, 0.6149], ["Zr", 0.8528, 0.2684, 0.2767], ["Zr", 0.907, 0.488, 0.9866], ["O", 0.759, 0.5248, 0.8664], ["O", 0.2838, 0.1352, 0.6227], ["O", 0.5209, 0.558, 0.3663], ["O", 0.9911, 0.8354, 0.1305], ["Zr", 0.3469, 0.4871, 0.5131], ["Zr", 0.0903, 0.2193, 0.0362], ["O", 0.4283, 0.3149, 0.4381], ["Zr", 0.1554, 0.4847, 0.222], ["O", 0.5041, 0.9796, 0.6144], ["O", 0.7861, 0.5618, 0.1338], ["Zr", 0.1214, 0.7108, 0.7117], ["O", 0.7139, 0.3058, 0.1385], ["O", 0.8389, 0.3406, 0.6526], ["O", 0.2137, 0.3742, 0.0599], ["O", 0.0277, 0.5928, 0.1041], ["O", 0.2356, 0.6505, 0.8653], ["Zr", 0.8872, 0.4799, 0.4987], ["O", 0.2612, 0.1735, 0.9171], ["O", 0.1004, 0.8642, 0.8551], ["O", 0.966, 0.3033, 0.4342], ["O", 0.5767, 0.9815, 0.952], ["Zr", 0.6205, 0.4677, 0.2171], ["O", 0.7569, 0.1051, 0.3169], ["Zr", 0.6159, 0.6666, 0.5016], ["Zr", 0.6064, 0.9189, 0.7624], ["O", 0.7637, 0.7993, 0.8931], ["O", 0.4773, 0.445, 0.8637], ["O", 0.9954, 0.1081, 0.1871], ["O", 0.5702, 0.2571, 0.6698], ["O", 0.9824, 0.5984, 0.6233], ["O", 0.249, 0.1091, 0.1642], ["Sc", 0.9066, 0.9284, 0.8824], ["Zr", 0.138, 0.7343, 0.0104], ["O", 0.4736, 0.1717, 0.0747], ["O", 0.9411, 0.8327, 0.685], ["Zr", 0.8945, 0.6812, 0.2397], ["Zr", 0.3806, 0.0038, 0.0213], ["Sc", 0.34, 0.9164, 0.4777], ["Zr", 0.1339, 0.2311, 0.4991], ["O", 0.2571, 0.8361, 0.3278], ["Zr", 0.1949, 0.0367, 0.7799], ["O", 0.8091, 0.0313, 0.0359], ["O", 0.9588, 0.8901, 0.3605], ["O", 0.2843, 0.638, 0.6281], ["Zr", 0.465, 0.1619, 0.558], ["O", 0.7365, 0.5465, 0.6192], ["Zr", 0.6461, 0.4087, 0.7452], ["O", 0.0052, 0.5507, 0.3436], ["O", 0.4612, 0.8596, 0.139], ["O", 0.7864, 0.6527, 0.4054], ["O", 0.2607, 0.6391, 0.1334], ["Sc", 0.4089, 0.6165, 0.7901], ["Zr", 0.3973, 0.7005, 0.2618], ["O", 0.5222, 0.7508, 0.858], ["O", 0.0217, 0.1174, 0.6369], ["O", 0.4743, 0.7837, 0.4331], ["O", 0.15, 0.0503, 0.4177], ["O", 0.2031, 0.3815, 0.5845], ["O", 0.4513, 0.3835, 0.1704], ["O", 0.781, 0.0322, 0.7662]]}, "run_times": ["r²SCAN and HSE06 on the channel's crystal in our DFT code (4 atoms): 11 s on 16 vCPUs (Intel Xeon).", "melt, quench and vibrations of the glass with PET-MAD, 6 runs (87 atoms): 1,671 to 1,768 s each on 4 vCPUs (AMD EPYC).", "r²SCAN relaxation of the glass in our DFT code, 6 runs (87 atoms): 64 to 250 s each on 16 vCPUs (AMD EPYC, Intel Xeon).", "levels of the glass in our DFT code, once with HSE06 and twice with dielectric-dependent PBE0, 6 runs (87 atoms): 143 to 413 s each on 16 vCPUs (AMD EPYC).", "melt and quench of the insulator on the channel with PET-MAD, 10 runs (293 atoms): 1,085 to 1,841 s each on 16 vCPUs (AMD EPYC, Intel Xeon).", "r²SCAN relaxation of the stack in our DFT code, 10 runs (383 atoms): 348 to 1,406 s each on 16 vCPUs (AMD EPYC, Intel Xeon)."]}